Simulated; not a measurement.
{"formula": "Mg6Rh5", "space_group": "Immm", "property": "relaxed structure and formation energy", "method": {"name": "r²SCAN", "program": "dft", "known_error": "On alloys and other crystals with few anions or none in our tests, it missed measured formation enthalpies by 0.05 eV per atom and volumes by 1.5% on average. Its competing phases and elements may have used any of our builds. Put on one zero, their energies agreed within 0.13 meV per atom in nine of ten, but about one magnetic run in fifty ended in another state."}, "notes": ["A learned potential took the relaxation's first steps, and DFT finished it. No distortion of lower symmetry was looked for, except any that an order of spins or orbitals brings, so the crystal may be unstable against one.", "The hull is built from a list of measured and predicted phases of these elements, in the same method. Most of those were relaxed by a learned potential and then loosely by DFT, which in a few left the potential's cell as it was.", "In our tests the cohesive energies of 22 transition metals missed by 0.4 eV per atom on average, and a compound carries its elements' errors in proportion.", "The states at the Fermi level are averaged over about 0.1 eV.", "A label such as Mg1 counts that element's sites, in the structure's order.", "The formation energy is relative to hcp Mg and fcc Rh.", "Our list of phases has no other structure of this formula, so none was compared."], "values": {"formation_energy_eV_per_atom": -0.41, "energy_above_hull_meV_per_atom": 48, "cohesive_energy_eV_per_atom": 3.82, "band_gap_eV": 0.0, "states_at_fermi_level_per_eV_per_atom": 0.46, "unenhanced_sommerfeld_coefficient_mJ_per_K2_per_mol_of_atoms": 1.08, "density_g_per_cm3": 6.23, "volume_Å3_per_atom": 16.01, "magnetic_order": "none", "dimensions_of_bonding": 3, "is_polar": false, "nearest_neighbours_Å": {"Mg–Rh": 2.65}, "neighbours": {"Mg1": "6 Rh (2 at 2.66 and 4 at 2.69 Å) and 5 Mg (1 at 3.04 and 4 at 3.05 Å)", "Mg2": "7 Rh at 2.65 to 2.71 Å and 6 Mg at 3.05 to 3.14 Å", "Rh1": "8 Mg (4 at 2.65 and 4 at 2.69 Å) and 4 Rh at 3.06 Å [distorted cuboctahedron]", "Rh2": "8 Mg (2 at 2.66, 4 at 2.69 and 2 at 2.71 Å) and 6 Rh (4 at 3.06 and 2 at 3.10 Å)", "Rh3": "8 Mg (2 at 2.66, 4 at 2.67 and 2 at 2.69 Å) and 4 Rh (2 at 3.06 and 2 at 3.10 Å) [distorted anticuboctahedron]"}, "lowest_mixture_of_other_formulas": [{"formula": "MgRh", "space_group": "Pm-3m", "share_of_atoms": 0.545, "formation_energy_eV_per_atom": -0.467, "structure_is_from": "the Materials Project"}, {"formula": "Mg3Rh2", "space_group": "I4/mmm", "share_of_atoms": 0.455, "formation_energy_eV_per_atom": -0.446, "structure_is_by_analogy": true}], "energy_above_that_mixture_meV_per_atom": 48}, "structure": {"cell": {"a": 4.36, "b": 6.197, "c": 13.034}, "sites": [["Mg", "4g", 0, 0.2549, 0], ["Mg", "8l", 0, 0.247, 0.3359], ["Rh", "2b", 0, 0.5, 0.5], ["Rh", "4i", 0, 0, 0.1643], ["Rh", "4j", 0.5, 0, 0.3293]], "relaxed_in": "r²SCAN", "before_relaxation": {"source": "a calculated one from the Alexandria database", "space_group": "Immm", "cell": {"a": 4.395, "b": 6.271, "c": 13.124}, "sites": [["Mg", "4g", 0, 0.2556, 0], ["Mg", "8l", 0, 0.2466, 0.3359], ["Rh", "2b", 0, 0.5, 0.5], ["Rh", "4i", 0, 0, 0.1644], ["Rh", "4j", 0.5, 0, 0.3296]]}}, "notes_on_the_results": {"notes": ["The relaxed crystal is itself among the listed phases, one from Alexandria.", "No lower state came from starting with parallel spins."]}, "run_times": {"relaxation_and_ground_state": ["The learned potential PET-MAD, first guess at the structure, which DFT may not use (11 atoms): 15 s on 4 vCPUs (AMD EPYC).", "r²SCAN single point, 5 runs (11 atoms): from 10 s (200 k-points, light settings) to 19 s (480 k-points) on 4 vCPUs (AMD EPYC), summing to 76 s.", "r²SCAN relaxation, 2 runs (11 atoms): 9 s (240 k-points, 4 steps) and 19 s (480 k-points, 5 steps) on 16 vCPUs (AMD EPYC).", "r²SCAN single point with band energies (11 atoms, 243 k-points, bands at 220 k-points): 12 s on 16 vCPUs (AMD EPYC).", "Together these used 17 vCPU-minutes."]}}